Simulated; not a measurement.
{"formula": "Na14Mg2Te9", "space_group": "P-3", "property": "point defect", "of": {"defect": "N on Te's site", "site": ["Te", "6g", 0.0465, 0.6938, 0.6629]}, "method": {"name": "r²SCAN+rVV10 supercell at one k-point, searched from several starting structures in PBEsol, corrected for its size, and set against HSE06's band edges", "program": "VASP 6.6.1, with our DFT code for the band edges and the permittivity, and pydefect 0.10.1 for the correction", "known_error": "Twenty-four acceptors' levels were 0.26 eV from measured ones on average, and mostly too deep; formation energies were 0.5 eV off for Schottky and Frenkel pairs, nearly all in halides, and a like calculation of neutral oxygen vacancies was 0.8 eV off."}, "notes": ["Charges from +3 to −1 were calculated, in a supercell of 75 atoms whose images lie 15.1 Å apart. There, at one mean-value k-point, away from Γ, VASP relaxed 23 defect structures with PBEsol, and then, with r²SCAN+rVV10, the best at each charge that the defect held. A relaxation stops, often at its first step in the second functional, once it is predicted to gain under 4 meV more in the first or 8 meV in the second, and that gain is counted. One that runs out of steps may have up to 50 meV left. The size correction (after Kumagai and Oba) uses a static permittivity of 6.5 to 6.7 by axis. Of three sites it is on the one that is lowest at a charge of −1, by 0.21 and 1.17 eV in PBEsol. Its other charges were started only there, and on another site its levels may differ.", "N₂ is taken as no richer than at 1000 K and 1 bar, and all else is at 0 K.", "The remaining notes are on the crystal's structure and ground state.", "The gap in r²SCAN+rVV10 is typically 20 to 30% too narrow, by our tests.", "With spin–orbit coupling a gap in r²SCAN+rVV10 is usually too narrow, so it needn't be nearer the real one than the gap without."], "caution": "The crystal's structure or ground state is in some doubt; see the notes after the results.", "values": {"host_band_gap_eV": 3.03, "stable_charges": [2, 1, 0, -1], "transition_levels": [{"charges": "+2/+1", "above_valence_band_eV": 0.55, "below_conduction_band_eV": 2.48}, {"charges": "+1/0", "above_valence_band_eV": 0.72, "below_conduction_band_eV": 2.3}, {"charges": "0/-1", "above_valence_band_eV": 1.57, "below_conduction_band_eV": 1.46}], "formation_energy_with_fermi_level_at_valence_band_top_eV": {"+3": 3.56, "+2": 3.04, "+1": 3.59, "0": 4.32, "-1": 5.88}, "formation_energy_with_fermi_level_in_mid_gap_eV": 4.32, "growth_for_these_energies": {"favours_the_defect": "most", "chemical_potentials_from_elements_at_0_K_eV": {"N": -1.03, "Te": -1.22}, "in_equilibrium_with": ["the phases into which the crystal would decompose, in its place", "N₂ gas at 1000 K and 1 bar", "solid Na₂Te from the Materials Project", "solid Na₆MgTe₄ (structure by analogy)", "solid Mg₃N₂ from the Materials Project"]}, "unpaired_electrons": {"+2": 1, "+1": 2, "0": 1, "-1": 0}, "capture_of_a_carrier": {"charge_before": -1, "captures": "hole", "zero_phonon_line_eV": 1.57, "relaxation_energy_eV": 0.64, "mean_phonon_energy_meV": 27, "huang_rhys_factor": 23.8, "classical_barrier_to_nonradiative_capture_eV": 0.34, "emission_peak_if_radiative_eV": 0.93, "emission_width_at_300_K_eV": 0.45}}, "structure": {"cell": {"a": 8.786, "c": 12.303}, "sites": [["Na", "2c", 0, 0, 0.251], ["Na", "6g", 0.0241, 0.3498, 0.0891], ["Na", "6g", 0.0538, 0.682, 0.4078], ["Mg", "2d", "1/3", "2/3", 0.7422], ["Te", "1a", 0, 0, 0], ["Te", "2d", "1/3", "2/3", 0.9715], ["Te", "6g", 0.0465, 0.6938, 0.6629]], "relaxed_in": "r²SCAN+rVV10", "starting_structure": "a calculated one from the Alexandria database"}, "ground_state": {"method": "r²SCAN+rVV10", "program": "our DFT code", "energy_above_hull_meV_per_atom": 7, "magnetic_order": "none"}, "notes_on_the_results": {"notes": ["Aligned by the mean electrostatic potential, HSE06's valence-band top lies 0.27 eV below r²SCAN+rVV10's, and its conduction-band bottom 0.04 eV above r²SCAN+rVV10's, whose gap is 2.72 eV with the supercell's settings. These values leave out spin–orbit coupling, which narrows the ground state's gap by 0.23 eV. Unless it is said below, a deep level stays put while those edges move, so its depth changes by that edge's shift.", "At a charge of −1, it has 1 Mg at 2.03 Å and 6 Na at 2.55 to 2.75 Å, where Te had 1 Mg at 2.82 Å and 6 Na at 3.08 to 3.15 Å. At a charge of 0, with one unpaired electron and 91% of the atoms' spin on one N, it has 1 Mg at 2.13 Å and 6 Na at 2.77 to 2.97 Å, where Te had 1 Mg at 2.82 Å and 6 Na at 3.08 to 3.15 Å. At a charge of +1, with two unpaired electrons and 91% of the atoms' spin on one N, it has 1 Mg at 2.10 Å and 3 Na at 2.50 to 3.32 Å, where Te had 1 Mg at 2.82 Å and 6 Na at 3.08 to 3.15 Å (of which 3 Na are now 3.91 to 4.80 Å away), and lies 1.1 Å off the site, and one Na atom has moved 0.8 Å away from the defect's site. At a charge of +2, with one unpaired electron and 74% of the atoms' spin on one N, it has 1 Mg at 2.00 Å, 1 Te at 2.03 Å and 2 Na at 2.33 to 2.67 Å, where Te had 1 Mg at 2.82 Å and 6 Na at 3.08 to 3.15 Å (of which 5 Na are now 4.70 to 6.41 Å away), and lies 3.2 Å off the site, and one Na atom has moved 0.8 Å away from the defect's site.", "At a charge of +3 it or the atoms near it can rearrange, but the best such structure that was found misses being stable by 0.52 eV where it comes nearest: it has 1 Te at 1.96 Å, 1 Mg at 1.99 Å and 1 Na at 2.32 Å, where Te had 1 Mg at 2.82 Å and 6 Na at 3.08 to 3.15 Å (of which 5 Na are now 4.96 to 6.67 Å away), and lies 3.5 Å off the site, and one Te atom has moved 1.4 Å off its site, and two Te have formed a bond of 3.28 Å.", "These energies put the crystal 7 meV per atom above its competing phases of other formulas, which is within the functional's error, so it is taken as level with them, which narrows the chemical potentials' range or fixes them.", "At a charge of −1 the defect can capture a hole from the valence-band top, which frees 1.57 eV. The atoms then move, by 3.2 amu^½ Å in mass-weighted distance, and give 0.64 eV to phonons, so the emission peaks at 0.93 eV. Of that relaxation, 0.15 eV is the correction for the cell's size, mostly for the ions' polarisation beyond it. The motion and its forces are only those within the cell. By the forces that set off that motion, the phonons' mean energy is 27 meV, and so the Huang–Rhys factor is 24. That makes the band 0.31 eV wide at half its height in the cold, and 0.45 eV at 300 K. The two states' parabolas cross 0.34 eV up, which is the classical barrier to capture without light. Any error in HSE06's gap passes into these energies. Stiff modes rule the phonons' mean energy, so the Huang–Rhys factor is a lower bound. The hole is taken from its band's edge, though by this method it first traps itself in this crystal, by 0.22 eV, which would lower the zero-phonon line by as much. In our tests in GaN, this method's emission peaks were 0.15 to 0.9 eV too low.", "The size correction reaches 1.5 eV, so the energy at a charge of +3 is less sure. The charge +1 is stable by only 0.09 eV, which is within this method's error, so it may not be stable at all. Each charge's spin was chosen at a k-point that splits degenerate levels, and in PBEsol unless another came close there, so a higher one may be the true one. At a charge of +2 it has moved so far that it is really an interstitial beside a vacancy. Only the nearest neighbours are listed, so longer bonds may be left out. HSE06 often makes so wide a gap too narrow, by a few tenths of an eV or, in the widest, by over 2 eV, so levels may lie further from one edge or both than is given, and one just inside the true gap may be missed. The edges' error also passes into the formation energies of charged states, and of those with a shallow or localised carrier.", "The remaining notes are on the crystal's structure and ground state.", "The ground state's band edges weren't searched for again with spin–orbit coupling, so its gap with that may be too wide."]}, "run_times": {"this_property": ["Our DFT code, r²SCAN single point (25 atoms, 18 k-points): 22 s on 4 vCPUs (Intel Xeon).", "Our DFT code, r²SCAN single point (25 atoms, 48 k-points): 14 s on 16 vCPUs (Intel Xeon).", "Our DFT code, r²SCAN single point with band energies, 3 runs (25 atoms): from 15 s (24 k-points, bands at 4 k-points) to 28 s (18 k-points, bands at 37 k-points) on 16 vCPUs (Intel Xeon), summing to 67 s.", "Our DFT code, HSE06 single point with band energies (25 atoms, 18 k-points, bands at 2 k-points): 3.5 min on 32 vCPUs (Intel Xeon).", "Our DFT code, r²SCAN DFPT Γ-point phonons, permittivity and Born charges with their ground state (25 atoms, 18 k-points, further k-points of its own for the field's response): 3.1 min on 16 vCPUs (Intel Xeon).", "pydefect, finite-size charge corrections, 26 runs: 2 to 3 s each on 4 vCPUs, summing to 60 s.", "Its runs, timed or not, include those on the perfect crystal, and any on an element, but not those behind its hull of competing phases."]}}